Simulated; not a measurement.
{"formula": "KCuMnCl6", "space_group": "C2", "property": "relaxed structure and formation energy", "method": {"name": "r²SCAN+U+rVV10 (U = 1.7 eV on Mn)", "program": "dft", "known_error": "On oxides and halides with a U in our tests, it missed measured formation enthalpies by 0.03 eV per atom and volumes by 2% on average. Its competing phases and elements may have used any of our builds. Put on one zero, their energies agreed within 0.13 meV per atom in nine of ten, but about one magnetic run in fifty ended in another state."}, "notes": ["A learned potential took the relaxation's first steps, and DFT finished it. No distortion of lower symmetry was looked for, except any that an order of spins or orbitals brings, so the crystal may be unstable against one.", "The hull is built from a list of measured and predicted phases of these elements, in the same method. Most of those were relaxed by a learned potential and then loosely by DFT, which in a few left the potential's cell as it was.", "The energies of the metals with a U, and of O₂, F₂ and Cl₂, each have a shift that is fitted to measured formation enthalpies.", "A label such as Cl1 counts that element's sites, in the structure's order.", "The formation energy is relative to bcc K, fcc Cu, Mn's fitted energy and Cl₂'s fitted energy.", "Our list of phases has no other structure of this formula, so none was compared.", "r²SCAN binds monovalent Cu in halides too weakly against divalent Cu and the metal, by 0.3 to 0.5 eV for each Cu atom in our tests against measurement. So it makes the real CuCl, CuBr and CuI unstable, and halides with less Cu too stable.", "r²SCAN+U+rVV10 can choose the wrong magnetic order, or give one to a crystal that really has none."], "caution": "Some of these results are doubtful; see the notes after them.", "values": {"formation_energy_eV_per_atom": -1.29, "energy_above_hull_meV_per_atom": 45, "band_gap_eV": 0.86, "gap_is_direct": false, "least_direct_gap_eV": 0.98, "density_g_per_cm3": 2.65, "volume_Å3_per_atom": 25.8, "magnetic_order": "ferromagnetic", "kind_of_order_is_decided_in_this_method": false, "net_moment_μB_per_formula_unit": 5.0, "dimensions_of_bonding": 3, "is_polar": true, "nearest_neighbours_Å": {"Cu–Cl": 2.25, "Mn–Cl": 2.27, "K–Cl": 3.04}, "neighbours": {"K": "6 Cl (2 at 3.04, 2 at 3.08 and 2 at 3.10 Å) [KCl₆ octahedron, angles 75 to 112°]", "Cu": "6 Cl (2 at 2.25, 2 at 2.32 and 2 at 2.84 Å) [CuCl₆ octahedron, uneven bonds, angles 81 to 96°]", "Mn": "6 Cl (2 at 2.27, 2 at 2.34 and 2 at 2.65 Å) [MnCl₆ octahedron, uneven bonds, angles 82 to 98°]", "Cl1": "1 Cu at 2.32 Å, 1 Mn at 2.34 Å (Cu–Cl–Mn 97°) and 1 K at 3.08 Å", "Cl2": "1 Mn at 2.27 Å, 1 Cu at 2.84 Å and 1 K at 3.10 Å", "Cl3": "1 Cu at 2.25 Å, 1 Mn at 2.65 Å (Cu–Cl–Mn 100°) and 1 K at 3.04 Å"}, "shortest_distances_of_other_pairs_Å": {"Cu–Mn": 3.5}, "lowest_mixture_of_other_formulas": [{"formula": "K2MnCl6", "space_group": "Fm-3m", "share_of_atoms": 0.5, "formation_energy_eV_per_atom": -1.639, "structure_is_from": "the Materials Project"}, {"formula": "CuCl2", "space_group": "C2/m", "share_of_atoms": 0.333, "formation_energy_eV_per_atom": -0.73, "structure_is_from": "the Materials Project"}, {"formula": "MnCl2", "space_group": "R-3m", "share_of_atoms": 0.167, "formation_energy_eV_per_atom": -1.635, "structure_is_from": "the Materials Project"}], "energy_above_that_mixture_meV_per_atom": 45}, "structure": {"cell": {"a": 6.77, "b": 10.241, "c": 6.741, "beta": 96.43}, "sites": [["K", "2a", 0, 0, 0], ["Cu", "2b", 0, 0.6879, 0.5], ["Mn", "2b", 0, 0.3459, 0.5], ["Cl", "4c", 0.1166, 0.5181, 0.7092], ["Cl", "4c", 0.1624, 0.2002, 0.7141], ["Cl", "4c", 0.1807, 0.8344, 0.6924]], "relaxed_in": "r²SCAN+U+rVV10 (U = 1.7 eV on Mn)", "before_relaxation": {"source": "a calculated one from the Alexandria database", "space_group": "C2", "cell": {"a": 7.089, "b": 10.356, "c": 6.882, "beta": 97.57}, "sites": [["K", "2a", 0, 0, 0], ["Cu", "2b", 0, 0.6934, 0.5], ["Mn", "2b", 0, 0.3515, 0.5], ["Cl", "4c", 0.1084, 0.522, 0.707], ["Cl", "4c", 0.1502, 0.2102, 0.7135], ["Cl", "4c", 0.1806, 0.8382, 0.6857]]}}, "notes_on_the_results": {"notes": ["Another state ties with parallel spins, which are shown by convention.", "Through its 6 Cl, Cu shares edges with 3 Mn. Through its 6 Cl, Mn shares edges with 3 Cu. That count leaves out K.", "The magnetic order is undecided, since the lowest states are too close to rank with confidence.", "The gap depends on the order: in r²SCAN+U+rVV10 and on the same k-points, another state, with opposed spins and no net moment, has a gap that is 0.06 eV wider.", "Occupations of the d shells' natural orbitals, out of 1 for each spin, with U = 1.7 eV on Mn: Mn, majority 1.00 × 3, 0.99, 0.62 and minority 0.24, 0.14, 0.07, 0.05 × 2.", "The electrons with a U may settle in several states, and this is the lowest that a search found in this cell.", "The band gap is indirect, from a point near k = (0.17, 0, 0.33) to a point near k = (0, 0.75, 0.5). Both edges of the gap belong to the majority spin. The least direct gap within one spin lies at a point near k = (0.29, 0.61, 0.33). Here k is in the reciprocal axes of the conventional cell.", "The crystal has moments on Cu, which has no U, and in our tests on such compounds the gap in r²SCAN+U+rVV10 was typically a third of HSE06's."]}, "run_times": {"relaxation_and_ground_state": ["The learned potential PET-OMat, first guess at the structure, which DFT may not use (9 atoms): 6 s on 4 vCPUs (AMD EPYC).", "r²SCAN+U+rVV10 single point, 6 runs (9 atoms, spin-polarised): from 8 s (3×3×3 k-mesh, light settings) to 17 s (45 k-points) on 4 vCPUs, summing to 78 s.", "r²SCAN+U+rVV10 single point, 24 runs (spin-polarised): from 7 s (9 atoms, 96 k-points, light settings) to 41 s (36 atoms, 24 k-points, light settings) on 16 vCPUs, summing to 7.2 min.", "r²SCAN+U+rVV10 search for the lowest filling of the orbitals, 2 runs (9 atoms, 12 k-points, spin-polarised, light settings): 14 to 26 s each on 4 vCPUs (Intel Xeon).", "r²SCAN+U+rVV10 relaxation, 2 runs (9 atoms, spin-polarised): 16 s (84 k-points, 2 steps) and 25 s (45 k-points, 8 steps) on 16 vCPUs (Intel Xeon).", "r²SCAN+U+rVV10 single point with band energies, 2 runs (9 atoms, 192 k-points, spin-polarised): 30 s (bands at 49 k-points) and 45 s (bands at 151 k-points) on 16 vCPUs (Intel Xeon).", "Together these used 2.6 vCPU-hours."]}}